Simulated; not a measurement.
{"material": "amorphous SiO₂/largely crystalline HfO₂ with an oxide layer of 50% La and 50% Na", "family": "dipole layers between amorphous silica and largely crystalline hafnia", "design": {"dopant": "Na", "codopant": "La", "share": 50}, "added_cations_1e14_per_cm2": {"La": 3.63, "Na": 3.63}, "method": "Learned potentials made this structure. NEP89 quenched the two films, and PET-MAD relaxed them, and then, with every mass set to 25 u, melted the middle of the stack at 5000 K, held it at 3200 K for 4.5 ps, cooled it to 1400 K in 9 ps and then to 100 K, and relaxed it. r²SCAN at 500 eV (PAW, Γ point, dipole correction) then relaxed it for up to 12 steps, towards 0.12 eV/Å. Atoms tagged 0 stayed where the potentials put them, and those tagged 2 moved as one body. The undoped stacks' and crystalline oxides' values were calculated beforehand in the DFT code, with the same PAW files. A threshold shift is the vacuum step of a blank, which is the same stack with a layer of HfO₂, less this stack's.", "check_against_measurements": "This method missed its check: for six elements, differences between mean shifts were 0.32 V off, where 0.25 was allowed and predicting no change gives 0.44. That supports a large change's direction, and not its size. The other quantities are unchecked. No measured shift was compared for Na.", "limits": "There is no silicon channel, gate metal or fixed charge, and the layer was put at the interface by hand. The potentials have no explicit long-range electrostatics. PET-MAD's energies favour large dipoles more than r²SCAN's do, so it probably exaggerates differences between layers. The slab's free faces can set its gap. The melt's height is fixed by an assumed volume for each oxide, which the added thickness mostly repeats.", "note": "This is one small glass. Its step scatters from glass to glass by 0.6 to 1.2 V, depending on the layer, so only the mean of many is a prediction. A state's shares are as the DFT code divides it among the atoms, and another division would give other shares.", "zero_of_the_shifts": "The blank only adds HfO₂ to HfO₂, which should shift nothing, yet its vacuum step lies 0.26 ± 0.05 V from that of the stack with no layer, for an unknown cause. So the zero of these shifts is unsure by about that much, and those from the blank were mostly more negative than the measured ones.", "threshold_shift_of_all_cells_V": {"mean": -1.167, "standard_error": 0.083, "cells": 125, "mean_from_the_stack_with_no_layer": -0.897}, "r2SCAN": {"vacuum_step_hafnia_less_silica_eV": 1.376, "slab_gap_eV": 3.446, "highest_filled_state_shares": {"Si": 0.0, "O": 0.95, "Hf": 0.05, "La": 0.0, "Na": 0.0}, "lowest_empty_state_shares": {"Si": 0.26, "O": 0.67, "Hf": 0.01, "La": 0.01, "Na": 0.04}, "threshold_shift_V": -1.772, "largest_force_left_eV_per_angstrom": 0.1, "dopants": {"La": {"effective_coordination_number": 6.01, "oxygen_bond_angstrom": 2.471, "share_of_its_oxygens_on_Si": 0.45, "share_of_its_oxygens_on_Hf": 0.59}, "Na": {"effective_coordination_number": 5.06, "oxygen_bond_angstrom": 2.37, "share_of_its_oxygens_on_Si": 0.81, "share_of_its_oxygens_on_Hf": 0.38}}, "Si_O_Si_bridges": 42, "oxygens_on_one_Si": 12, "O_O_bonds": 0}, "structure_from_the_learned_potentials": {"cell_angstrom": [10.5, 10.5, 30.0], "elements": "Si O O Si Si Si Si O O Si Si O Si O O O O O O Si O O Si O O O O Si O Si O Si O O O O O O Si O O O Si O Si O Si Si O Si O Si Si O O Si O O O O O O O Si O Si O O O O O O O O O O Hf O O O O O O Hf Hf O Hf Hf Hf Hf O Hf O O Hf Hf Hf O O O O O O Hf Hf O O O O O O O Hf O O Hf O O O O O Hf O Hf O O O O O O O Hf O Hf O Hf Hf O O O Hf O Hf Hf O La O O Na Na La O O O Na Na O La La O", "tags": "1110011111001010100011011001101010001010101110000111001010011011011101011112112112111111121112112111212211211121221112212111221212211211211122111111111111111111", "positions_angstrom": [[0.73, 6.654, 14.509], [4.876, 5.028, 10.629], [3.425, 7.867, 14.928], [3.596, 3.694, 6.782], [5.059, 10.08, 8.602], [8.783, 2.712, 11.707], [2.522, 8.474, 13.751], [8.115, 9.056, 11.121], [3.295, 8.78, 12.31], [8.511, 7.315, 14.046], [6.963, 6.134, 8.369], [6.933, 4.547, 8.66], [5.278, 0.896, 14.18], [4.485, 0.013, 5.392], [5.313, 10.363, 12.808], [4.47, 0.942, 7.906], [4.436, 9.999, 18.032], [0.477, 1.61, 8.049], [4.698, 9.013, 7.454], [1.615, 8.083, 7.241], [1.524, 7.265, 13.214], [10.261, 5.74, 9.571], [4.222, 6.594, 6.735], [8.358, 1.152, 11.414], [7.525, 3.53, 11.037], [10.227, 4.294, 7.391], [6.672, 10.283, 8.768], [4.693, 9.321, 11.729], [1.469, 4.814, 11.638], [5.058, 1.201, 6.388], [1.288, 0.142, 17.378], [3.952, 9.093, 5.99], [9.984, 10.411, 9.82], [4.401, 7.62, 5.454], [2.312, 8.982, 6.032], [0.42, 6.954, 7.168], [9.208, 8.78, 13.988], [8.428, 6.353, 7.667], [4.365, 3.696, 9.933], [5.656, 6.439, 7.477], [5.67, 8.038, 11.627], [4.059, 3.789, 8.33], [10.385, 9.944, 13.882], [3.331, 2.975, 11.011], [7.057, 3.215, 9.493], [4.502, 2.638, 5.938], [7.608, 0.792, 7.87], [0.862, 3.185, 7.866], [8.03, 2.126, 8.741], [7.216, 7.713, 11.228], [10.33, 10.187, 12.276], [0.485, 4.497, 10.382], [9.959, 5.845, 7.907], [2.048, 3.235, 6.766], [1.529, 9.736, 14.099], [10.395, 0.1, 8.303], [7.121, 6.95, 9.8], [1.39, 3.783, 9.293], [3.802, 5.15, 6.134], [4.555, 9.878, 10.17], [6.296, 0.438, 15.411], [8.996, 0.065, 7.44], [10.01, 3.304, 10.863], [2.617, 3.684, 12.336], [0.916, 9.347, 8.042], [9.188, 10.267, 11.178], [5.602, 2.569, 9.778], [7.744, 6.92, 12.581], [6.688, 1.162, 6.554], [9.73, 6.2, 14.056], [2.917, 7.122, 7.65], [8.015, 1.36, 17.535], [3.927, 2.642, 20.284], [1.333, 0.908, 20.255], [6.212, 4.047, 19.808], [6.731, 0.269, 24.608], [5.823, 0.849, 17.417], [7.269, 6.694, 18.299], [8.661, 6.046, 22.968], [8.342, 4.348, 17.56], [0.022, 2.484, 17.027], [9.925, 4.005, 22.227], [7.423, 4.349, 14.976], [0.749, 8.478, 17.379], [7.573, 2.991, 18.772], [5.909, 2.262, 13.583], [2.723, 0.338, 18.867], [5.828, 6.215, 19.634], [0.188, 2.427, 21.189], [5.259, 5.846, 23.478], [9.479, 9.96, 19.821], [5.557, 2.248, 21.519], [6.188, 6.142, 21.672], [3.572, 9.437, 23.436], [5.558, 9.596, 19.785], [10.388, 5.989, 21.607], [7.598, 7.624, 22.262], [3.663, 1.776, 17.699], [6.851, 9.588, 18.185], [4.715, 7.756, 19.042], [6.644, 4.847, 24.452], [8.914, 2.988, 13.229], [0.364, 7.546, 22.732], [5.491, 9.888, 23.418], [2.731, 7.071, 19.49], [5.2, 5.73, 15.169], [7.405, 2.712, 22.519], [5.117, 5.433, 17.628], [2.356, 6.854, 17.431], [3.535, 7.712, 21.196], [1.983, 2.509, 22.353], [9.294, 2.352, 19.654], [2.736, 0.58, 22.181], [6.057, 7.916, 23.588], [5.985, 2.922, 17.286], [8.467, 8.349, 18.798], [0.876, 6.276, 19.774], [6.377, 0.301, 21.801], [4.617, 4.132, 22.455], [3.755, 5.232, 19.769], [3.505, 6.577, 23.98], [2.881, 4.082, 21.387], [6.863, 8.238, 20.44], [3.38, 5.821, 16.011], [8.54, 9.303, 22.88], [9.884, 0.837, 22.323], [1.496, 5.382, 15.127], [8.896, 2.433, 24.558], [9.904, 7.153, 17.962], [1.832, 5.672, 21.946], [4.452, 1.323, 23.005], [9.916, 0.849, 18.195], [9.203, 7.556, 20.77], [8.173, 0.961, 23.439], [6.116, 1.339, 19.495], [10.142, 9.379, 21.659], [8.298, 4.088, 23.653], [9.48, 9.544, 17.356], [3.834, 10.425, 20.616], [1.254, 3.689, 20.001], [2.455, 7.704, 22.736], [1.45, 9.636, 22.484], [4.318, 3.602, 18.397], [6.891, 5.541, 16.463], [2.844, 4.147, 17.037], [1.879, 1.752, 15.529], [1.918, 8.891, 19.071], [3.832, 0.863, 14.808], [5.359, 8.475, 16.352], [6.098, 1.371, 11.478], [5.922, 4.636, 13.174], [1.815, 2.713, 13.307], [3.624, 4.647, 13.141], [10.084, 0.724, 14.777], [3.252, 6.438, 11.531], [0.146, 4.168, 13.587], [7.556, 7.151, 15.322], [8.238, 2.258, 15.322], [0.43, 4.749, 17.992], [0.623, 7.852, 15.54]]}, "structure_after_r2SCAN": {"cell_angstrom": [10.5, 10.5, 30.0], "elements": "Si O O Si Si Si Si O O Si Si O Si O O O O O O Si O O Si O O O O Si O Si O Si O O O O O O Si O O O Si O Si O Si Si O Si O Si Si O O Si O O O O O O O Si O Si O O O O O O O O O O Hf O O O O O O Hf Hf O Hf Hf Hf Hf O Hf O O Hf Hf Hf O O O O O O Hf Hf O O O O O O O Hf O O Hf O O O O O Hf O Hf O O O O O O O Hf O Hf O Hf Hf O O O Hf O Hf Hf O La O O Na Na La O O O Na Na O La La O", "tags": "1110011111001010100011011001101010001010101110000111001010011011011101011112112112111111121112112111212211211121221112212111221212211211211122111111111111111111", "positions_angstrom": [[0.609, 6.588, 14.311], [4.832, 4.995, 10.639], [3.286, 7.762, 14.757], [3.596, 3.694, 6.782], [5.059, 10.08, 8.602], [8.753, 2.685, 11.682], [2.38, 8.436, 13.632], [7.974, 9.064, 11.097], [3.156, 8.786, 12.2], [8.394, 7.235, 13.977], [6.963, 6.134, 8.369], [6.933, 4.547, 8.66], [5.207, 0.796, 14.073], [4.485, 0.013, 5.392], [5.256, 10.276, 12.716], [4.47, 0.942, 7.906], [4.209, 9.773, 17.836], [0.477, 1.61, 8.049], [4.698, 9.013, 7.454], [1.615, 8.083, 7.241], [1.381, 7.254, 13.03], [10.257, 5.733, 9.563], [4.222, 6.594, 6.735], [8.327, 1.133, 11.358], [7.497, 3.522, 11.028], [10.227, 4.294, 7.391], [6.672, 10.283, 8.768], [4.576, 9.277, 11.658], [1.436, 4.756, 11.637], [5.058, 1.201, 6.388], [1.077, -0.095, 17.208], [3.952, 9.093, 5.99], [9.926, 10.352, 9.79], [4.401, 7.62, 5.454], [2.312, 8.982, 6.032], [0.42, 6.954, 7.168], [9.051, 8.711, 13.884], [8.428, 6.353, 7.667], [4.34, 3.661, 9.939], [5.656, 6.439, 7.477], [5.523, 7.979, 11.503], [4.059, 3.789, 8.33], [10.254, 9.849, 13.83], [3.308, 2.923, 10.994], [7.042, 3.212, 9.49], [4.502, 2.638, 5.938], [7.608, 0.792, 7.87], [0.862, 3.185, 7.866], [8.03, 2.126, 8.741], [7.098, 7.705, 11.203], [10.253, 10.089, 12.221], [0.458, 4.475, 10.378], [9.959, 5.845, 7.907], [2.048, 3.235, 6.766], [1.41, 9.692, 14.034], [10.395, 0.1, 8.303], [7.095, 6.948, 9.775], [1.39, 3.783, 9.293], [3.802, 5.15, 6.134], [4.486, 9.888, 10.118], [6.211, 0.236, 15.255], [8.996, 0.065, 7.44], [9.966, 3.28, 10.806], [2.55, 3.59, 12.326], [0.916, 9.347, 8.042], [9.109, 10.222, 11.142], [5.592, 2.551, 9.759], [7.571, 6.886, 12.537], [6.688, 1.162, 6.554], [9.609, 6.125, 13.861], [2.917, 7.122, 7.65], [7.813, 1.112, 17.411], [3.671, 2.377, 20.103], [1.056, 0.685, 20.019], [5.942, 3.795, 19.625], [6.479, 0.01, 24.429], [5.64, 0.584, 17.248], [7.05, 6.442, 18.198], [8.409, 5.786, 22.789], [8.117, 4.1, 17.436], [-0.183, 2.292, 16.915], [9.673, 3.746, 22.048], [7.288, 4.253, 14.884], [0.536, 8.257, 17.234], [7.331, 2.735, 18.632], [5.874, 2.152, 13.492], [2.498, 0.102, 18.701], [5.568, 5.96, 19.488], [-0.068, 2.178, 21.039], [5.007, 5.586, 23.299], [9.22, 9.712, 19.669], [5.303, 1.996, 21.349], [5.956, 5.863, 21.496], [3.32, 9.177, 23.257], [5.305, 9.322, 19.593], [10.139, 5.734, 21.438], [7.346, 7.364, 22.083], [3.357, 1.557, 17.531], [6.626, 9.318, 18.008], [4.47, 7.498, 18.847], [6.391, 4.587, 24.273], [8.876, 2.929, 13.202], [0.111, 7.287, 22.553], [5.239, 9.628, 23.239], [2.497, 6.828, 19.316], [5.115, 5.764, 15.048], [7.153, 2.452, 22.339], [4.909, 5.168, 17.442], [2.144, 6.619, 17.247], [3.32, 7.415, 21.031], [1.731, 2.249, 22.174], [9.039, 2.108, 19.514], [2.483, 0.321, 22.001], [5.805, 7.657, 23.409], [5.758, 2.642, 17.121], [8.249, 8.112, 18.631], [0.635, 6.066, 19.602], [6.125, 0.042, 21.622], [4.365, 3.873, 22.276], [3.495, 4.97, 19.563], [3.253, 6.318, 23.801], [2.629, 3.824, 21.206], [6.587, 7.973, 20.275], [3.239, 5.631, 15.852], [8.288, 9.043, 22.7], [9.632, 0.578, 22.144], [1.366, 5.315, 14.914], [8.644, 2.173, 24.378], [9.668, 6.913, 17.732], [1.58, 5.412, 21.766], [4.2, 1.064, 22.825], [9.724, 0.621, 18.073], [8.946, 7.298, 20.591], [7.921, 0.702, 23.26], [5.871, 1.091, 19.31], [9.884, 9.117, 21.497], [8.046, 3.829, 23.474], [9.275, 9.323, 17.229], [3.584, 10.158, 20.438], [0.987, 3.459, 19.84], [2.203, 7.445, 22.557], [1.198, 9.376, 22.305], [4.09, 3.348, 18.209], [6.722, 5.42, 16.369], [2.669, 3.911, 16.757], [1.758, 1.603, 15.48], [1.689, 8.65, 18.919], [3.76, 0.798, 14.694], [5.241, 8.304, 15.988], [6.095, 1.255, 11.399], [5.848, 4.553, 13.118], [1.712, 2.594, 13.223], [3.536, 4.539, 13.175], [9.918, 0.618, 14.712], [3.19, 6.374, 11.584], [0.086, 4.054, 13.585], [7.481, 7.046, 15.271], [8.091, 2.129, 15.264], [0.187, 4.536, 17.845], [0.47, 7.774, 15.349]]}, "run_times": ["melt and quench of 2 cells with the learned potential PET-MAD, 64 runs (160 atoms): 2,275 to 6,032 s each on 4 vCPUs (AMD EPYC, Intel Xeon).", "r²SCAN relaxation, 125 runs (160 atoms): 146 to 963 s each on 16 vCPUs (AMD EPYC, Intel Xeon).", "HSE06 single point, 4 runs (160 atoms): 442 to 851 s each on 16 vCPUs (AMD EPYC, Intel Xeon)."]}